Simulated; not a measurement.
{"formula": "Ba2AuP", "space_group": "Fm-3m", "property": "effective masses", "method": {"name": "r²SCAN+rVV10 without spin–orbit coupling or phonons, as the bare bands' conductivity masses, averaged over each edge's carriers at 300 K", "program": "The DFT code and BoltzTraP2 26.3.1", "known_error": "In our tests against HSE06 with spin–orbit coupling, r²SCAN's mean masses were 8% off for the electrons of 12 semiconductors and 13% off for the holes of nine, which were mostly too light."}, "notes": ["The distance to the next band is the least at one k-point, among the states within 0.1 eV of the edge.", "Spin–orbit coupling on its heavy atoms can change the masses markedly.", "Coordinates of k are in the reciprocal axes of the conventional cell."], "caution": "The crystal's structure or ground state is in some doubt; see the notes after the results.", "values": {"electron_mass_mₑ": 0.18, "electron_density_of_states_mass_mₑ": 0.84, "effective_density_of_conduction_states_at_300_K_per_cm3": 1.9e+19, "conduction_bottom_at": "near k = (0.46, 0, 0)", "distance_to_the_next_conduction_band_eV": 0.81, "hole_mass_mₑ": 0.37, "hole_density_of_states_mass_mₑ": 1.8, "effective_density_of_valence_states_at_300_K_per_cm3": 5.9e+19, "valence_top_at": "L", "distance_to_the_next_valence_band_eV": 0.62}, "structure": {"cell": {"a": 7.822}, "sites": [["Ba", "8c", 0.25, 0.25, 0.25], ["Au", "4a", 0, 0, 0], ["P", "4b", 0.5, 0.5, 0.5]], "relaxed_in": "r²SCAN+rVV10", "starting_structure": "a calculated one from the Alexandria database"}, "ground_state": {"method": "r²SCAN+rVV10", "program": "dft", "energy_above_hull_meV_per_atom": 33, "magnetic_order": "none"}, "notes_on_the_results": {"notes": ["The remaining notes are on the crystal's structure and ground state.", "An estimate puts this formula's other structure higher. It rests on a stored DFT result in the DFT code's r²SCAN, shifted by a fit to the scale of the DFT code's r²SCAN+rVV10. Only the shift depends on a structure that a learned potential relaxed.", "At its size, the gap in r²SCAN+rVV10 is typically 20 to 40% too narrow, by our tests, and can be under half the real one."]}, "run_times": {"this_property": ["r²SCAN+rVV10 single point with band energies, 6 runs (4 atoms, 4×4×4 k-mesh): from 10 s (bands at 22 k-points) to 15 s (bands at 320 k-points) on 4 vCPUs (AMD EPYC), summing to 81 s.", "BoltzTraP2, band interpolation and Boltzmann transport (4 atoms, 2 bands, 574 irreducible k-points): 18 s on 4 vCPUs (AMD EPYC).", "Together these used 6.6 vCPU-minutes."]}}